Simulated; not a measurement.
{"formula": "C8H18Cd2Cl4N2O6", "space_group": "P2_1/c", "property": "Bader charges", "method": {"name": "r²SCAN+rVV10, with Bader's analysis of the density", "program": "our DFT code", "known_error": "In our tests on over 100 crystals, our DFT code's and VASP's mean charges of an element differed by 0.01 e in the median, and by about 0.3 e at most, in perchlorates, where our DFT code's match a calculation with all the electrons."}, "notes": ["Sites are numbered by element in the order of the structure's list, and are given only where an element's atoms differ by 0.05 e or more.", "A Bader charge is not an oxidation state: in a salt it's usually smaller, and in an alloy it also counts how the atoms share the space.", "Our own script averages the atoms' charges, and gives any maximum of the density on a bond between two like atoms of a non-metal or metalloid to those atoms.", "The remaining notes are on the crystal's structure and ground state.", "The gap in r²SCAN+rVV10 is typically 20 to 30% too narrow, by our tests."], "values": {"mean_charges_e": {"N": -1.09, "H": 0.27, "Cd": 1.28, "C": 0.63, "O": -1.27, "Cl": -0.67}, "charges_of_unlike_sites_e": {"H1": 0.1, "H2": 0.11, "H3": 0.09, "H4": 0.1, "H5": 0.13, "H6": 0.51, "H7": 0.13, "H8": 0.64, "H9": 0.64, "C1": 0.26, "C2": 0.25, "C3": 0.23, "C4": 1.79}, "mean_basin_volumes_Å3": {"N": 8.5, "H": 4.4, "Cd": 15.1, "C": 7.2, "O": 16.3, "Cl": 31.0}}, "structure": {"cell": {"a": 8.583, "b": 14.295, "c": 7.196, "beta": 109.87}, "sites": [["N", "4e", 0.1433, 0.0136, 0.179], ["H", "4e", 0.0138, 0.1359, 0.0557], ["H", "4e", 0.0345, 0.5946, 0.7923], ["H", "4e", 0.0862, 0.5093, 0.279], ["H", "4e", 0.141, 0.099, 0.4182], ["H", "4e", 0.2037, 0.1208, 0.0142], ["H", "4e", 0.2271, 0.5323, 0.65], ["H", "4e", 0.3241, 0.1055, 0.3584], ["H", "4e", 0.3704, 0.5631, 0.4172], ["H", "4e", 0.4769, 0.5682, 0.6445], ["Cd", "4e", 0.3592, 0.7464, 0.0287], ["C", "4e", 0.0058, 0.0399, 0.8194], ["C", "4e", 0.0926, 0.0849, 0.0174], ["C", "4e", 0.2302, 0.0579, 0.3752], ["C", "4e", 0.3163, 0.5167, 0.0275], ["O", "4e", 0.3464, 0.003, 0.706], ["O", "4e", 0.3519, 0.5905, 0.9564], ["O", "4e", 0.3701, 0.5864, 0.5465], ["Cl", "4e", 0.1311, 0.7188, 0.1873], ["Cl", "4e", 0.4133, 0.2445, 0.1342]], "relaxed_in": "r²SCAN+rVV10", "starting_structure": "a measured one from the Crystallography Open Database"}, "ground_state": {"method": "r²SCAN+rVV10", "program": "our DFT code", "energy_above_hull_meV_per_atom": 119, "magnetic_order": "none"}, "notes_on_the_results": {"notes": ["The basins leave out 2% of the cell, where the density is under 0.001 electrons per bohr³."]}, "run_times": {"this_property": ["Our DFT code, r²SCAN+rVV10 single point with Bader charges (80 atoms, 48 k-points): 55 s on 16 vCPUs (AMD EPYC)."]}}